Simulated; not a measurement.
{"material": "amorphous Dy₂Hf₂O₇ on GaN", "family": "amorphous insulators on GaN and silicon carbide", "design": {"channel": "GaN", "host": "Hf", "guest": "Dy", "share": 0.5, "nitrogen": 0}, "what": "one cell of amorphous Dy₂Hf₂O₇", "formula": "Dy18Hf18O63", "method": "Quenched from the melt with the learned potential PET-MAD, which also gave the vibrations, and relaxed with its cell in r²SCAN (our DFT code). The gap with vibrations is from one snapshot, so its difference from the gap at rest is noisy. A gap is at Γ. It passes over one filled level for every 20 anions, and up to as many empty ones that are spread over fewer than ten atoms. The optical permittivity is from r²SCAN in VASP.", "check_against_measurements": {"summary": "Barriers for holes were compared with 18 photoemission values from three groups, mostly of simple oxides on GaN. A change of insulator within one group's values was 0.63 eV off, against 1.03 eV for predicting no change, but among the metal oxides alone it was hardly better than predicting no change. Barriers for electrons failed the same check (1.6 eV off, no better than no change), and oxynitrides, the interface's own dipole and the other properties are unchecked.", "properties": {"barrier for holes": {"bar": "missed, with an error in a change of 0.63 eV, where 0.5 was allowed and predicting no change gives 1.03", "least_change_taken_as_resolved": "0.65 eV"}}, "failed": {"barrier for electrons": "an error in a change of 1.63 eV, against a bar of 0.50 and 1.60 for predicting no change"}}, "known_limit": "Against 12 measured cases on GaN and SiC, ten of this method's conduction edges were within about 0.8 eV, as often high as low. MgO's was about 3 eV too low, and that of an oxide of Al and Ti 1.5 eV too high. So a change in the barrier for electrons between insulators was no better than predicting none. Where our DFT code holds a lanthanide's 4f shell in the core, it uses pslibrary's PAW files with an added f projector. That projector was set by agreement with VASP, so a repeat in VASP isn't wholly independent.", "caveats": ["The learned potential treated Dy as Y. DFT has Dy with its 4f shell in the core, so the edges leave out any 4f levels.", "By our own rule, a cell is partly crystallised if its cations' strongest Bragg peak is over half a perfect crystal's. Glassy ones have 0.15 to 0.4 of it, and some lie between.", "The hybrid's gaps of these glasses can miss those of real films by about 2 eV either way. Silica's is 9.9 eV against a measured 8.9 (Afanas'ev and Stesmans, 2000), and MgO's barriers on GaN are 2.3 eV for holes and 0.1 for electrons, against a measured 1.2 and 2.8 (Supardan and colleagues, 2019)."], "quench_ps": 13.8, "partly_crystallised": false, "density_g_cm3": 8.593, "optical_permittivity_zz": 3.923, "gap_ev": {"r2scan": 4.557, "hse06": 5.579, "dielectric_dependent_pbe0": 6.372, "dielectric_dependent_pbe0_with_vibrations": 6.091}, "cations": {"Dy": {"anions_around": 6.556, "median_bond_angstrom": 2.295}, "Hf": {"anions_around": 6.167, "median_bond_angstrom": 2.094}}, "largest_force_left_ev_angstrom": 0.027, "structure_from_learned_potential": {"lattice_angstrom": [[11.157, 0.0, 0.0], [0.0, 11.157, 0.0], [0.0, 0.0, 11.157]], "sites_fractional": [["Dy", 0.9974, 0.0358, 0.649], ["O", 0.1455, 0.5366, 0.7528], ["O", 0.0476, 0.977, 0.4626], ["Hf", 0.7781, 0.6981, 0.8929], ["Dy", 0.1231, 0.2257, 0.3753], ["Hf", 0.6871, 0.3957, 0.346], ["Hf", 0.7693, 0.491, 0.6831], ["Dy", 0.4317, 0.0099, 0.6925], ["O", 0.8318, 0.3985, 0.8354], ["O", 0.5953, 0.7396, 0.9518], ["O", 0.4735, 0.1841, 0.5604], ["Hf", 0.4798, 0.3505, 0.6337], ["O", 0.792, 0.5865, 0.0349], ["O", 0.9058, 0.7907, 0.9898], ["O", 0.9373, 0.4648, 0.6059], ["Hf", 0.1913, 0.2048, 0.8592], ["Hf", 0.3122, 0.4726, 0.81], ["O", 0.2435, 0.071, 0.3413], ["Dy", 0.2428, 0.985, 0.1649], ["Hf", 0.016, 0.1179, 0.0549], ["O", 0.2692, 0.0948, 0.7528], ["O", 0.466, 0.3656, 0.8229], ["O", 0.8204, 0.9696, 0.5392], ["O", 0.474, 0.7512, 0.1736], ["Hf", 0.2135, 0.9181, 0.451], ["Dy", 0.7038, 0.1464, 0.5552], ["O", 0.2249, 0.3795, 0.9298], ["O", 0.7457, 0.5021, 0.4879], ["Hf", 0.5192, 0.6668, 0.7876], ["Dy", 0.9543, 0.6537, 0.1418], ["Dy", 0.6787, 0.1288, 0.2379], ["O", 0.5021, 0.0144, 0.8868], ["O", 0.2712, 0.5575, 0.2396], ["O", 0.6643, 0.9769, 0.0684], ["Dy", 0.0935, 0.8461, 0.9306], ["Dy", 0.4811, 0.8512, 0.3491], ["O", 0.6604, 0.3433, 0.657], ["Dy", 0.6331, 0.6342, 0.1451], ["O", 0.0344, 0.6679, 0.3236], ["O", 0.4349, 0.0086, 0.2108], ["Dy", 0.4185, 0.4277, 0.268], ["O", 0.0509, 0.3135, 0.7849], ["O", 0.244, 0.8249, 0.3025], ["O", 0.3808, 0.9668, 0.4962], ["O", 0.7527, 0.8657, 0.8144], ["Hf", 0.8757, 0.2275, 0.8515], ["Hf", 0.6768, 0.0289, 0.8697], ["O", 0.8963, 0.6211, 0.7845], ["O", 0.8023, 0.7751, 0.2136], ["O", 0.5339, 0.2612, 0.2849], ["O", 0.6273, 0.0286, 0.6918], ["O", 0.0405, 0.9435, 0.1078], ["Hf", 0.9236, 0.3576, 0.1917], ["O", 0.497, 0.8177, 0.7005], ["O", 0.185, 0.7639, 0.5321], ["Hf", 0.555, 0.6046, 0.4935], ["Dy", 0.6246, 0.3889, 0.9469], ["O", 0.6956, 0.2069, 0.8979], ["O", 0.0551, 0.8621, 0.7406], ["O", 0.9562, 0.2856, 0.0097], ["O", 0.0172, 0.4778, 0.1073], ["O", 0.5803, 0.5485, 0.3104], ["O", 0.8473, 0.1465, 0.698], ["O", 0.9031, 0.7079, 0.5185], ["O", 0.6278, 0.7691, 0.4435], ["O", 0.1281, 0.5305, 0.5001], ["Hf", 0.2145, 0.646, 0.3882], ["O", 0.5137, 0.4802, 0.0876], ["Dy", 0.6925, 0.8457, 0.6219], ["Dy", 0.4862, 0.8958, 0.0391], ["O", 0.0148, 0.1955, 0.2153], ["Dy", 0.3033, 0.6594, 0.0739], ["O", 0.3096, 0.2898, 0.364], ["Dy", 0.8897, 0.8669, 0.3912], ["O", 0.3979, 0.6706, 0.4323], ["O", 0.7596, 0.242, 0.3964], ["O", 0.8294, 0.5082, 0.2752], ["Hf", 0.9311, 0.5421, 0.4298], ["O", 0.8561, 0.0604, 0.9774], ["O", 0.0036, 0.3848, 0.3572], ["Hf", 0.4225, 0.1402, 0.3824], ["O", 0.664, 0.6492, 0.6491], ["O", 0.3708, 0.6256, 0.8871], ["O", 0.1162, 0.6651, 0.9998], ["O", 0.4517, 0.5454, 0.6618], ["O", 0.7433, 0.319, 0.1708], ["O", 0.2847, 0.8552, 0.0219], ["O", 0.197, 0.1308, 0.029], ["Dy", 0.045, 0.6868, 0.6545], ["O", 0.658, 0.5485, 0.8372], ["O", 0.2846, 0.3568, 0.6663], ["Dy", 0.0229, 0.4749, 0.91], ["O", 0.5893, 0.0444, 0.3926], ["O", 0.5179, 0.4191, 0.4682], ["Hf", 0.831, 0.9182, 0.1038], ["O", 0.0399, 0.1025, 0.8591], ["O", 0.0814, 0.2186, 0.5632], ["Hf", 0.1047, 0.3857, 0.6243], ["O", 0.8403, 0.0117, 0.2524]]}, "structure_after_r2scan": {"lattice_angstrom": [[10.927, -0.158, -0.273], [-0.158, 11.192, -0.032], [-0.273, -0.032, 11.301]], "sites_fractional": [["Dy", 0.0017, 0.0368, 0.647], ["O", 0.1518, 0.5374, 0.7577], ["O", 0.0459, 0.9843, 0.4579], ["Hf", 0.7794, 0.6981, 0.8945], ["Dy", 0.1091, 0.2051, 0.3811], ["Hf", 0.6958, 0.3845, 0.3285], ["Hf", 0.7718, 0.5009, 0.6761], ["Dy", 0.4227, 0.0073, 0.696], ["O", 0.8342, 0.4072, 0.8274], ["O", 0.6021, 0.7369, 0.9575], ["O", 0.4663, 0.1917, 0.5697], ["Hf", 0.4705, 0.3621, 0.6422], ["O", 0.7909, 0.5757, 0.0297], ["O", 0.9056, 0.7908, 0.9987], ["O", 0.9399, 0.4688, 0.6047], ["Hf", 0.1973, 0.2101, 0.844], ["Hf", 0.3174, 0.4742, 0.8304], ["O", 0.2469, 0.0679, 0.3346], ["Dy", 0.2538, 0.9943, 0.1565], ["Hf", 0.0254, 0.125, 0.0391], ["O", 0.2518, 0.084, 0.7421], ["O", 0.4726, 0.3661, 0.832], ["O", 0.8181, 0.9668, 0.5507], ["O", 0.479, 0.748, 0.1747], ["Hf", 0.2085, 0.9156, 0.4396], ["Dy", 0.6962, 0.1546, 0.5598], ["O", 0.2215, 0.3807, 0.9421], ["O", 0.7459, 0.4989, 0.4773], ["Hf", 0.5119, 0.6684, 0.7884], ["Dy", 0.9555, 0.6489, 0.143], ["Dy", 0.6623, 0.1159, 0.2395], ["O", 0.4986, 0.0098, 0.8865], ["O", 0.2769, 0.5589, 0.2468], ["O", 0.6695, 0.9794, 0.0669], ["Dy", 0.0886, 0.8458, 0.9321], ["Dy", 0.4819, 0.8569, 0.3458], ["O", 0.6546, 0.3534, 0.6512], ["Dy", 0.6352, 0.6295, 0.1438], ["O", 0.044, 0.6543, 0.3228], ["O", 0.4537, 0.0055, 0.1995], ["Dy", 0.4089, 0.4184, 0.2722], ["O", 0.0488, 0.32, 0.7832], ["O", 0.2495, 0.8236, 0.296], ["O", 0.3776, 0.97, 0.4966], ["O", 0.7462, 0.8626, 0.8152], ["Hf", 0.8759, 0.2361, 0.8381], ["Hf", 0.6782, 0.0291, 0.8744], ["O", 0.8942, 0.6316, 0.7784], ["O", 0.8064, 0.7724, 0.2101], ["O", 0.5324, 0.2633, 0.2991], ["O", 0.6236, 0.0316, 0.6954], ["O", 0.0438, 0.9556, 0.1068], ["Hf", 0.9316, 0.3521, 0.1854], ["O", 0.4865, 0.8187, 0.7033], ["O", 0.1884, 0.7659, 0.5283], ["Hf", 0.5695, 0.6064, 0.4718], ["Dy", 0.6406, 0.3957, 0.9458], ["O", 0.6984, 0.2085, 0.8881], ["O", 0.0565, 0.8612, 0.7425], ["O", 0.952, 0.2879, 0.0039], ["O", 0.0265, 0.4762, 0.1103], ["O", 0.5806, 0.5339, 0.3056], ["O", 0.8529, 0.1566, 0.6854], ["O", 0.913, 0.6998, 0.5108], ["O", 0.6492, 0.7802, 0.4299], ["O", 0.1375, 0.5263, 0.5032], ["Hf", 0.2224, 0.6431, 0.3939], ["O", 0.5255, 0.4702, 0.0858], ["Dy", 0.6802, 0.8529, 0.6282], ["Dy", 0.4901, 0.8866, 0.0341], ["O", 0.0224, 0.1941, 0.2031], ["Dy", 0.2986, 0.6634, 0.0847], ["O", 0.2993, 0.2849, 0.3703], ["Dy", 0.859, 0.859, 0.3995], ["O", 0.4111, 0.6865, 0.4329], ["O", 0.7577, 0.2392, 0.4001], ["O", 0.8343, 0.504, 0.2657], ["Hf", 0.9389, 0.5362, 0.4262], ["O", 0.8602, 0.0525, 0.9718], ["O", 0.0029, 0.3734, 0.3573], ["Hf", 0.4176, 0.1451, 0.4001], ["O", 0.6518, 0.649, 0.6354], ["O", 0.3756, 0.6319, 0.9059], ["O", 0.1098, 0.6646, 0.9993], ["O", 0.4228, 0.5427, 0.6893], ["O", 0.7457, 0.302, 0.1697], ["O", 0.2816, 0.8551, 0.0246], ["O", 0.2093, 0.1318, 0.0154], ["Dy", 0.0532, 0.6871, 0.6555], ["O", 0.6577, 0.5558, 0.8259], ["O", 0.2768, 0.3377, 0.6982], ["Dy", 0.0294, 0.4763, 0.9135], ["O", 0.5835, 0.047, 0.4041], ["O", 0.4766, 0.4435, 0.4823], ["Hf", 0.8402, 0.9231, 0.1117], ["O", 0.0373, 0.1128, 0.8505], ["O", 0.0791, 0.2197, 0.5672], ["Hf", 0.1053, 0.3867, 0.6271], ["O", 0.8288, 0.0077, 0.2637]]}, "run_times": ["r²SCAN and HSE06 on the channel's crystal in our DFT code (4 atoms): 11 s on 16 vCPUs (Intel Xeon).", "melt, quench and vibrations of the glass with PET-MAD, 6 runs (99 atoms): 1,688 to 2,262 s each on 4 vCPUs (AMD EPYC).", "r²SCAN relaxation of the glass in our DFT code, 6 runs (99 atoms): 169 to 679 s each on 16 vCPUs (Intel Xeon).", "levels of the glass in our DFT code, once with HSE06 and twice with dielectric-dependent PBE0, 6 runs (99 atoms): 521 to 1,152 s each on 16 vCPUs (Intel Xeon).", "melt and quench of the insulator on the channel with PET-MAD, 10 runs (276 atoms): 483 to 1,301 s each on 16 vCPUs (AMD EPYC, Intel Xeon).", "r²SCAN relaxation of the stack in our DFT code, 10 runs (366 atoms): 375 to 997 s each on 16 vCPUs (Intel Xeon)."]}